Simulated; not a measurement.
{"formula": "Fe14IrGa", "space_group": "Cmmm", "property": "Mössbauer parameters", "of": {"nucleus": "193Ir"}, "method": {"name": "r²SCAN", "program": "dft", "known_error": "These runs use the DFT code's usual PAW data, as the ground state did."}, "notes": ["The hyperfine field rests on the calculated magnetic order, leaves out its orbital and dipolar parts, which can be as large, and isn't given as a value. It has hardly been tested at this nucleus, and may be several times off.", "Spin–orbit coupling is left out, which can move the gradients at and beside Ir. In our tests it moved some heavy elements' by next to nothing, and Bi's in Bi₂Se₃ by over half.", "The gradients are those of the magnetic state, whose order, uneven filling of the orbitals or slight distortion can give a site a gradient or an asymmetry that the structure's symmetry forbids.", "The remaining notes are on the crystal's structure and ground state.", "r²SCAN puts the magnetic metals Cr, Fe and Co too low in energy beside many of their compounds, so one that has been made can seem unstable, most of all where that element is among its competing phases.", "The magnetic orders were compared without spin–orbit coupling, which is strong on Ir, and can change which is lowest.", "r²SCAN can give a metal moments that are too large, or that the real one lacks, and can choose the wrong order."], "values": {"sites": {"Ir": {"isomer_shift_mm_per_s": 1.03, "quadrupole_splitting_mm_per_s": 2.35, "Vzz_1e21_V_per_m2": 15.1, "asymmetry": 0.25, "Vzz_axis": "along a", "contact_hyperfine_field_T": null}}}, "structure": {"cell": {"a": 5.816, "b": 8.198, "c": 8.131}, "sites": [["Fe", "2a", 0, 0, 0], ["Fe", "2b", 0.5, 0, 0], ["Fe", "4e", 0.25, 0.25, 0], ["Fe", "4f", 0.25, 0.25, 0.5], ["Fe", "8n", 0, 0.2482, 0.2494], ["Fe", "8o", 0.2506, 0, 0.2424], ["Ir", "2c", 0.5, 0, 0.5], ["Ga", "2d", 0, 0, 0.5]], "relaxed_in": "r²SCAN", "starting_structure": "a calculated one from the Alexandria database"}, "ground_state": {"method": "r²SCAN", "program": "dft", "energy_above_hull_meV_per_atom": 12, "magnetic_order": "ferromagnetic"}, "notes_on_the_results": {"notes": ["The parameters are for atoms at rest. Velocities are for the γ ray of 73 keV. The splitting has the sign of eQVzz, for the ground level's tabulated quadrupole moment Q of +751 mb (Stone, IAEA, INDC(NDS)-0833, 2021).", "At Ir the calculation gives a contact hyperfine field of −162.8 T, counted as positive along the crystal's net spin moment.", "By Löwdin's projections in the DFT code, Ir's d orbitals hold 8.10 electrons, and dxy + dx²−y² − (dxz + dyz)/2 − dz² is +0.08, with z along the axis of Vzz. These counts move charge from anions to cations, so they compare only between sites with like neighbours, and to about 0.03 electron. A positive imbalance makes Vzz more positive, but uneven p orbitals, which aren't counted, often outweigh it.", "The isomer shift is against Ir metal, from the density at the nucleus by a straight line that is fitted to the measured shifts of 7 sites. So few sites make the known error itself unsure, and five of them are complex ions, which we calculated in salts of our own choice."]}, "run_times": {"this_property": ["r²SCAN single point with electric field gradients (16 atoms, 968 k-points, spin-polarised): 3.2 min on 16 vCPUs (Intel Xeon).", "r²SCAN single point with electric field gradients on a coarser k-mesh as a check (16 atoms, 500 k-points, spin-polarised): 99 s on 16 vCPUs (Intel Xeon).", "r²SCAN single point (16 atoms, 1,024 k-points, spin-polarised): 3.4 min on 16 vCPUs (AMD EPYC).", "Together these used 2.2 vCPU-hours."]}}